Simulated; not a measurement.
{"formula": "TiOCl", "space_group": "Pmmn", "property": "relaxed structure and formation energy", "method": {"name": "r²SCAN+U+rVV10 (U = 1.4 eV on Ti)", "program": "dft", "known_error": "On oxides and halides with a U in our tests, it missed measured formation enthalpies by 0.03 eV per atom and volumes by 2% on average. Its competing phases and elements may have used any of our builds. Put on one zero, their energies agreed within 0.13 meV per atom in nine of ten, but about one magnetic run in fifty ended in another state."}, "notes": ["The hull is built from a list of measured and predicted phases of these elements, in the same method. Most of those were relaxed by a learned potential and then loosely by DFT, which in a few left the potential's cell as it was.", "The energies of the metals with a U, and of O₂, F₂ and Cl₂, each have a shift that is fitted to measured formation enthalpies.", "The formation energy is relative to Ti's fitted energy, O₂'s fitted energy and Cl₂'s fitted energy.", "Our list of phases has no other structure of this formula, so none was compared.", "Its gap is called direct or indirect in the zone of the magnetic cell, which is twice as large as the crystal's primitive cell and folds its bands.", "In our tests on six oxides and oxyhalides of Ti or V with one d electron, the gap in r²SCAN with a U was 0.1 to 0.7 eV too narrow in three, but about 0.8 too wide in the three whose measured gaps are only 0.1 to 0.2 eV.", "r²SCAN+U+rVV10 can choose the wrong magnetic order, or give one to a crystal that really has none.", "A U can give moments to a compound with one d electron that really has none, as it does the metal SrVO₃, and VO₂, whose ions really pair."], "caution": "Some of these results are doubtful; see the notes after them.", "values": {"formation_energy_eV_per_atom": -2.658, "energy_above_hull_meV_per_atom": 0, "band_gap_eV": 1.39, "gap_is_direct": false, "least_direct_gap_eV": 1.46, "density_g_per_cm3": 3.21, "volume_Å3_per_atom": 17.12, "magnetic_order": "antiferromagnetic", "kind_of_order_is_decided_in_this_method": true, "net_moment_μB_per_formula_unit": 0.0, "dimensions_of_bonding": 2, "is_polar": false, "nearest_neighbours_Å": {"Ti–O": 1.96, "Ti–Cl": 2.42}, "neighbours": {"Ti": "4 O (2 at 1.96 and 2 at 2.21 Å, the nearest two 149° apart) and 2 Cl at 2.42 Å [TiO₄Cl₂ octahedron, uneven bonds, angles 80 to 101°]", "O": "4 Ti (2 at 1.96 and 2 at 2.21 Å, the nearest two 149° apart)", "Cl": "2 Ti at 2.42 Å (90° apart)"}, "shortest_distances_of_other_pairs_Å": {"Ti–Ti": 3.19}, "lowest_mixture_of_other_formulas": [{"formula": "Ti4O7", "space_group": "P1", "share_of_atoms": 0.524, "formation_energy_eV_per_atom": -3.248, "structure_is_from": "the Materials Project"}, {"formula": "TiCl2", "space_group": "P-3m1", "share_of_atoms": 0.286, "formation_energy_eV_per_atom": -1.881, "structure_is_from": "the Materials Project"}, {"formula": "TiCl3", "space_group": "P-1", "share_of_atoms": 0.191, "formation_energy_eV_per_atom": -1.898, "structure_is_from": "the Materials Project"}], "energy_above_that_mixture_meV_per_atom": -58}, "measured": ["Measured at an unlisted temperature: a = 3.361 Å, b = 3.786 Å and c = 8.045 Å (Zhurnal Neorganicheskoi Khimii 35, 1945, 1990; COD 1534961). The relaxed volume is 0.3% larger. In the measured cell, the relaxed fractional coordinates put every atom within 0.03 Å of its measured place.", "The measured optical gap is 2 eV, at an unstated temperature, by optical spectroscopy, taken here to be of the form with space group Pmmn (quoted by Hoinkis et al., arXiv:cond-mat/0506203, 2005).", "Measurements find no magnetic order, by magnetic susceptibility, on coaligned single crystals (a spin-Peierls singlet state, dimerised below 66 K; Rotundu et al., arXiv:1710.02632, 2017).", "The measured bulk modulus is 31 GPa, at room temperature, by x-ray diffraction under pressure, on a powder (Kuntscher et al., arXiv:0806.2396, 2008).", "The measured slope of the bulk modulus with pressure is 6.7, at room temperature, by x-ray diffraction under pressure, on a powder (Kuntscher et al., arXiv:0806.2396, 2008).", "The measured pressure of the first change of structure is 15.4 GPa, to a monoclinic P2₁/m phase, with traces from 7 GPa, at room temperature, by x-ray diffraction, on a powder (Ebad-Allah et al., arXiv:1010.0786, 2010).", "Measured: band gap 1.8 eV (bulk).", "Measured: band gap 1.8 eV.", "Measured: band gap 2.0 eV (orthorhombic FeOCl type, optical spectroscopy).", "Measured: density 3.14 g/cm³ (FeOCl type, 293 K, pycnometry).", "Measured: density 3.14 g/cm³ (orthorhombic).", "Measured: formation enthalpy -184.2 kcal/mol, or -2.663 eV/atom (298 K).", "Measured: formation enthalpy -184.2 kcal/mol (298 K).", "Measured: formation enthalpy -2.631 eV/atom (FeOCl type, 298 K).", "Measured: optical gap 2.0 eV (at an unstated temperature, by optical spectroscopy).", "Measured: volume 17.06 Å³/atom (diffraction).", "Measured: volume 17.14 Å³/atom (diffraction)."], "structure": {"origin_choice": 2, "cell": {"a": 3.414, "b": 3.774, "c": 7.973}, "sites": [["Ti", "2a", 0.25, 0.25, 0.1204], ["O", "2b", 0.25, 0.75, 0.0549], ["Cl", "2b", 0.25, 0.75, 0.6654]], "relaxed_in": "r²SCAN+U+rVV10 (U = 1.4 eV on Ti)", "before_relaxation": {"source": "a measured one from the Crystallography Open Database", "space_group": "Pmmn", "origin_choice": 2, "cell": {"a": 3.361, "b": 3.786, "c": 8.045}, "sites": [["Ti", "2a", 0.25, 0.25, 0.1193], ["O", "2b", 0.25, 0.75, 0.0554], ["Cl", "2b", 0.25, 0.75, 0.668]]}}, "notes_on_the_results": {"notes": ["DFT reaches this structure both by itself and after a learned potential has taken the relaxation's first steps. No distortion of lower symmetry was looked for, except any that an order of spins or orbitals brings, so the crystal may be unstable against one.", "Through its 4 O and 2 Cl, Ti shares edges with 6 Ti, and corners with 2 Ti (Ti–O–Ti 149°).", "The strongest bonds, judged by their lengths, form layers, and the shortest contact between those is Cl–Cl at 3.66 Å.", "Occupations of the d shells' natural orbitals, out of 1 for each spin, with U = 1.4 eV on Ti: Ti, majority 0.98, 0.25, 0.19, 0.13, 0.11 and minority 0.22, 0.19, 0.12, 0.10, 0.06.", "The electrons with a U may settle in several states, and this is the lowest that a search found in this cell."]}, "run_times": {"relaxation_and_ground_state": ["r²SCAN+U+rVV10 single point (6 atoms, 80 k-points, spin-polarised): 21 s on 4 vCPUs (AMD EPYC).", "r²SCAN+U+rVV10 search for the lowest filling of the orbitals, 3 runs (spin-polarised, light settings): from 18 s (6 atoms, 24 k-points) to 2.4 min (6 atoms, 30 k-points) on 4 vCPUs (AMD EPYC), summing to 3.1 min.", "r²SCAN+U+rVV10 single point, 16 runs: from 7 s (6 atoms, 80 k-points, spin-polarised) to 47 s (12 atoms, 42 k-points, spin-polarised, light settings) on 4 vCPUs, summing to 6.3 min.", "r²SCAN+U+rVV10 single point, 4 runs (spin-polarised, light settings): from 10 s (12 atoms, 54 k-points) to 20 s (24 atoms, 36 k-points) on 16 vCPUs (AMD EPYC), summing to 54 s.", "r²SCAN+U+rVV10 relaxation, 6 runs (spin-polarised): from 12 s (6 atoms, 168 k-points, 2 steps) to 26 s (12 atoms, 180 k-points, 2 steps) on 16 vCPUs (AMD EPYC), summing to 1.8 min.", "r²SCAN+U+rVV10 relaxation (6 atoms, 60 k-points, spin-polarised, 5 steps): 13 s on 4 vCPUs (AMD EPYC).", "r²SCAN+U+rVV10 single point with band energies, 3 runs (12 atoms, 180 k-points, spin-polarised): from 11 s (bands at 10 k-points) to 22 s (bands at 105 k-points) on 16 vCPUs (AMD EPYC), summing to 53 s.", "Together these used 98 vCPU-minutes."]}}